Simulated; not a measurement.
{"formula": "Na3CmV2O8", "space_group": "P2_1/c", "property": "electric field gradients and quadrupole couplings", "method": {"name": "r²SCAN", "program": "dft", "known_error": "In our tests on 74 crystals, none a known magnet or with a U, 83 quadrupole couplings lay typically 10% from the measured ones, but small ones can be far off, and in four salts with nearly degenerate d orbitals Fe's Mössbauer splittings were mostly 1.6 to 3 times too large."}, "notes": ["The gradients are for atoms at rest. Vzz is the tensor's principal value of largest size. A coupling is the size of eQVzz/h, for the isotope's tabulated quadrupole moment Q (Stone, IAEA, INDC(NDS)-0833, 2021). A site's number counts its element's sites in the structure's order.", "Spin–orbit coupling is left out, which can move the gradients at and beside Cm. In our tests it moved some heavy elements' by next to nothing, and Bi's in Bi₂Se₃ by over half.", "The gradients are those of the magnetic state, whose order, uneven filling of the orbitals or slight distortion can give a site a gradient or an asymmetry that the structure's symmetry forbids. Where it makes a site's atoms differ, the largest is given. An NQR line leaves out the hyperfine field of that order, which would split it.", "The remaining notes are on the crystal's structure and ground state.", "Nearly all the compounds of Cm from which the hull is built are copies of like elements' compounds, so a missing competing phase is likelier than usual.", "In a wide-gap oxide of Ti, V, Nb, Ta, Mo or W, the gap in r²SCAN is typically 0 to 15% below the measured edge of absorption, by our tests.", "With spin–orbit coupling a gap in r²SCAN is usually too narrow, so it needn't be nearer the real one than the gap without.", "r²SCAN can choose the wrong magnetic order, or give one to a crystal that really has none."], "caution": "The crystal's structure or ground state is in some doubt; see the notes after the results.", "values": {"sites": {"Na1": {"Vzz_1e21_V_per_m2": 2.01, "asymmetry": 0.27, "Vzz_axis": "at 87° to its shortest bond (to O)", "isotope": "23Na", "quadrupole_coupling_size_MHz": 5.06, "highest_NQR_line_MHz": 2.56}, "Na2": {"Vzz_1e21_V_per_m2": 1.25, "asymmetry": 0.43, "Vzz_axis": "at 85° to its shortest bond (to O)", "isotope": "23Na", "quadrupole_coupling_size_MHz": 3.15, "highest_NQR_line_MHz": 1.62}, "Cm": {"Vzz_1e21_V_per_m2": null}, "V": {"Vzz_1e21_V_per_m2": -0.81, "asymmetry": 0.79, "isotope": "51V", "quadrupole_coupling_size_MHz": 1.02, "highest_NQR_line_MHz": 0.205}, "O1": {"Vzz_1e21_V_per_m2": 1.88, "asymmetry": 0.71, "isotope": "17O", "quadrupole_coupling_size_MHz": 1.17, "highest_NQR_line_MHz": 0.324}, "O2": {"Vzz_1e21_V_per_m2": 2.04, "asymmetry": 0.77, "isotope": "17O", "quadrupole_coupling_size_MHz": 1.26, "highest_NQR_line_MHz": 0.347}, "O3": {"Vzz_1e21_V_per_m2": 1.0, "asymmetry": 0.71, "isotope": "17O", "quadrupole_coupling_size_MHz": 0.619, "highest_NQR_line_MHz": 0.172}, "O4": {"Vzz_1e21_V_per_m2": 1.93, "asymmetry": 0.76, "isotope": "17O", "quadrupole_coupling_size_MHz": 1.2, "highest_NQR_line_MHz": 0.329}}}, "structure": {"cell": {"a": 5.486, "b": 9.955, "c": 8.893, "beta": 125.97}, "sites": [["Na", "2a", 0, 0, 0], ["Na", "4e", 0.3059, 0.1399, 0.8015], ["Cm", "2d", 0.5, 0, 0.5], ["V", "4e", 0.2071, 0.6821, 0.2186], ["O", "4e", 0.1265, 0.1307, 0.4809], ["O", "4e", 0.1851, 0.6468, 0.7492], ["O", "4e", 0.255, 0.5971, 0.3961], ["O", "4e", 0.5043, 0.6442, 0.2075]], "relaxed_in": "r²SCAN", "starting_structure": "a guess, made by putting other elements into another crystal's structure, with its cell estimated from like compounds, by learned potentials and a fit to DFT's volumes"}, "ground_state": {"method": "r²SCAN", "program": "dft", "energy_above_hull_meV_per_atom": 13, "magnetic_order": "antiferromagnetic"}, "notes_on_the_results": {"notes": ["In 10²¹ V/m², Vzz comes out as +27.9 (asymmetry 0.51) at Cm. That isn't given as a value, since the f shell may be partly filled, and this calculation can't be relied on for which of its orbitals are filled.", "The remaining notes are on the crystal's structure and ground state.", "The crystal lies 13 meV per atom above another structure of this formula, one built by analogy with a form of Na₃NdV₂O₈, in space group C2/c.", "The ground state's band edges weren't searched for again with spin–orbit coupling, so its gap with that may be too wide."]}, "run_times": {"this_property": ["r²SCAN single point with electric field gradients (56 atoms, 48 k-points, spin-polarised): 89 s on 16 vCPUs (Intel Xeon)."]}}